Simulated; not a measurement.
{"formula": "Ca2W2N5", "space_group": "C2/m", "property": "dilute substitutional solute", "of": {"solute": "O", "on_the_site_of": "N"}, "method": {"name": "r²SCAN supercell, relaxed in a fixed cell and corrected for its strain", "program": "dft", "known_error": "In pure non-magnetic metals, plain r²SCAN missed 22 measured heats of solution by 0.13 eV on average and up to 0.5, 32 changes of volume by 0.6 Å³ and up to 3.8, with transition metals' the worst, and 18 bindings with a vacancy by 0.07 eV and up to 0.2, and all three heats at saturation were 0.3 to 0.7 eV too high; no compound was checked."}, "notes": ["One atom of O took the place of one of N in a supercell of 54 atoms that repeats every 9.5 Å, and the atoms were relaxed in the fixed cell. Each of three unlike sites was calculated.", "An element's sites are numbered in the order in which the structure lists them.", "The values leave out spin–orbit coupling."], "values": {"replaces": "N", "site": ["N", "4i", 0.1132, 0, 0.5854], "heat_of_solution_from_its_element_eV": -2.37, "chemical_potential_of_the_replaced_atom_for_that_heat_from_its_element_eV": -0.28, "heat_of_solution_at_saturation_eV": 1.24, "change_of_volume_Å3_per_solute_atom": -1.3}, "structure": {"cell": {"a": 12.328, "b": 3.692, "c": 5.834, "beta": 99.97}, "sites": [["Ca", "4i", 0.4243, 0, 0.6902], ["W", "4i", 0.1456, 0, 0.8934], ["N", "2a", 0, 0, 0], ["N", "4i", 0.1132, 0, 0.5854], ["N", "4i", 0.3205, 0, 0.9852]], "relaxed_in": "r²SCAN", "starting_structure": "a calculated one from the Alexandria database"}, "ground_state": {"method": "r²SCAN", "program": "dft", "energy_above_hull_meV_per_atom": 66, "magnetic_order": "none"}, "notes_on_the_results": {"notes": ["Its heat of solution on N2 is −2.37 eV, counted from O₂ molecules, so dissolving it gives off heat. By these energies the host lies above a mixture of other phases, and so can't grow in equilibrium. The conditions that those would set stand in for its growth, and of them the one that needs the least of its gas is taken, with a chemical potential, counted from the element at 0 K, of −0.28 eV for N, in equilibrium with solid W₂N₃ from the Materials Project, solid Ca₃W₂N₆ (structure by analogy) and solid CaWN₂ from our own calculations. Those conditions are richer in its gas than 1 bar at 1000 K, so that limit isn't kept here. The heat would be −2.20 eV on N3 and −2.02 eV on N1. At saturation the heat on N2 is 1.24 eV, with chemical potentials, counted from the elements at 0 K, of −3.61 eV for O and −0.28 eV for N, in equilibrium with solid W₂N₃ from the Materials Project, solid Ca₃W₂N₆ (structure by analogy), solid CaO from the Materials Project and solid CaWN₂ from our own calculations. That heat depends on how stable solid Ca₃W₂N₆ and solid CaWN₂ really are, for which only a predicted structure was used. The higher the heat at saturation, the less dissolves there. The other elements' sites weren't calculated, and may be cheaper. The host lies 66 meV per atom above its competing phases of other formulas, and is taken as level with them for the chemical potentials, which is a convention: setting them by the host and some of those phases could move a heat by many times that much.", "With the O on N2, relaxing moves the nearest atom, W, by 0.09 Å inwards. The O ends 0.20 Å off the site, and as nearest neighbours has 1 W at 1.82 Å. By the cell's stress and the host's bulk modulus, each atom of O would shrink the crystal by 1.3 Å³, or 9% of a mean atom's volume. This state has no moments, and no run started with one on the solute.", "On N3 the O would change the volume by +0.4 Å³, and has 3 W at 2.06 to 2.18 Å and 1 Ca at 2.26 Å. On N1 it would change the volume by −0.1 Å³, and has 2 W at 2.09 Å.", "No site between the atoms was calculated. Each cell was relaxed again after the O had been pushed 0.3 Å off its place, so that no symmetry could hold it. That gained no more than 0.02 eV. A lower form may still have been missed. Zero-point motion and the entropy of vibrations are left out."]}, "run_times": {"this_property": ["Choice of a supercell: 2 s on 16 vCPUs (AMD EPYC).", "r²SCAN single point, 9 runs: from 13 s (9 atoms, 1,080 k-points) to 3.0 min (54 atoms, 180 k-points) on 16 vCPUs, summing to 11 min.", "r²SCAN relaxation in a fixed cell, 9 runs (54 atoms, 24 k-points): from 19 s (5 steps) to 1.8 min (7 steps) on 16 vCPUs, summing to 8.4 min.", "Together these used 5.3 vCPU-hours.", "Its runs, timed or not, include those on the perfect crystal, but not any shared ones behind its elements' energies and its competing phases."]}}